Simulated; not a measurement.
{"series": "The ions of BMeₙEt, in the gas", "what_changes": "the number of Me ligands, n", "about": "These values are gathered from the members' own records, and the series may have further members that aren't given here. A pair of members is compared in the methods that have both. The methods disagree on it if two put it in opposite orders, each by more than any stated margin, and it's otherwise too close to tell if one is within that margin. Signs are counted likewise. A percentage is null where the mean size is within the margin. Agreement between methods doesn't show that they're right.", "quantities": [{"quantity": "the vertical ionisation energy, in eV", "methods_and_checks": ["Single points in PySCF, in a triple-zeta basis with diffuse functions (quadruple zeta for CCSD(T)), on ωB97X-D3(BJ) structures, with a shared spin–orbit shift and, unless the value is vertical, zero-point energy. A member may never have been made. The check that follows covers only the members that are marked as within it. On 58 measured vertical ionisation energies of main-group molecules (all closed-shell, and mostly halides, hydrides and organics), ωB97M-V is off by a mean of 0.14 eV (1.3%), which passes the limit of 3% that was set beforehand, as do its trends."], "members": [{"member": "BEt", "note": "It's within the check.", "ωB97M-V": 8.62, "PBE0-D3(BJ)": 8.35, "r²SCAN-D4": 8.18, "B2GP-PLYP-D3(BJ)": 8.43, "CCSD(T)": 8.67}, {"member": "BMeEt", "ωB97M-V": 7.05, "PBE0-D3(BJ)": 7.25, "r²SCAN-D4": 7.29, "B2GP-PLYP-D3(BJ)": 7.17, "CCSD(T)": 7.2}, {"member": "BMe2Et", "note": "It's within the check.", "ωB97M-V": 10.36, "PBE0-D3(BJ)": 10.08, "r²SCAN-D4": 9.87, "B2GP-PLYP-D3(BJ)": 10.36, "CCSD(T)": 10.53}], "agreement": {"margin": 0.05, "all methods": {"on_each_member's_sign": {"agree": 3, "disagree": 0}, "on_each_pair's_order": {"agree": 3, "disagree": 0}}, "PBE0-D3(BJ) against ωB97M-V": {"on_each_member's_sign": {"agree": 3, "disagree": 0}, "on_each_pair's_order": {"agree": 3, "disagree": 0}, "mean_difference": -0.117, "mean_absolute_difference_as_percent_of_the_mean_size": 2.9, "mean_absolute_difference_in_changes_between_members_as_percent_of_their_mean_size": 14.5}, "r²SCAN-D4 against ωB97M-V": {"on_each_member's_sign": {"agree": 3, "disagree": 0}, "on_each_pair's_order": {"agree": 3, "disagree": 0}, "mean_difference": -0.23, "mean_absolute_difference_as_percent_of_the_mean_size": 4.5, "mean_absolute_difference_in_changes_between_members_as_percent_of_their_mean_size": 22.1}, "B2GP-PLYP-D3(BJ) against ωB97M-V": {"on_each_member's_sign": {"agree": 3, "disagree": 0}, "on_each_pair's_order": {"agree": 3, "disagree": 0}, "mean_difference": -0.0233, "mean_absolute_difference_as_percent_of_the_mean_size": 1.2, "mean_absolute_difference_in_changes_between_members_as_percent_of_their_mean_size": 9.4}, "CCSD(T) against ωB97M-V": {"on_each_member's_sign": {"agree": 3, "disagree": 0}, "on_each_pair's_order": {"agree": 3, "disagree": 0}, "mean_difference": 0.123, "mean_absolute_difference_as_percent_of_the_mean_size": 1.4, "mean_absolute_difference_in_changes_between_members_as_percent_of_their_mean_size": 3.6}}}, {"quantity": "the adiabatic ionisation energy, in eV", "methods_and_checks": ["Single points in PySCF, in a triple-zeta basis with diffuse functions (quadruple zeta for CCSD(T)), on ωB97X-D3(BJ) structures, with a shared spin–orbit shift and, unless the value is vertical, zero-point energy. A member may never have been made. Each ion has the lowest form that any start reached. Other isomers weren't searched for, and may lie lower. The check that follows covers only the members that are marked as within it. On 34 measured adiabatic ionisation energies of main-group molecules (mostly small hydrides, halides and alkyls, and none of Ga, In, Sn or Zn), ωB97M-V is off by a mean of 0.16 eV (1.6%), which passes the limit of 3% that was set beforehand, as do its trends."], "members": [{"member": "BEt", "note": "BEt⁺ has 1 new B–C contact at a bonding distance (1.81 Å). So this value isn't comparable with an intact ion's."}, {"member": "BMeEt", "note": "It's within the check.", "ωB97M-V": 5.81, "PBE0-D3(BJ)": 6.0, "r²SCAN-D4": 6.04, "B2GP-PLYP-D3(BJ)": 5.92, "CCSD(T)": 6.0}, {"member": "BMe2Et", "note": "It's within the check.", "ωB97M-V": 9.3, "PBE0-D3(BJ)": 9.13, "r²SCAN-D4": 8.98, "B2GP-PLYP-D3(BJ)": 9.3, "CCSD(T)": 9.44}]}, {"quantity": "the peak of the total cross section for ionisation by electrons, in Å²", "methods_and_checks": ["The binary-encounter-Bethe (BEB) model, on PySCF's Hartree–Fock orbitals with its threshold moved to DFT's ionisation energy, or on G₀W₀'s levels from ωB97X-D3(BJ). Both have core potentials beyond Ne. On 13 measured peak cross sections of main-group molecules (etchants, CO2 and halides of Si, Ga, Ge and Sn), BEB on Hartree–Fock's levels is off by a mean of 1.54 Å² (20.6%), and it misses the limits that were set beforehand (20% in values, 50% in their differences, and 85% of those with the right sign). On those 13, BEB on G₀W₀'s levels is off by 22.7%, and misses the limits too. On 7 more (alcohols, oxides of nitrogen and C2H2), which are too few to judge, the two are off by 12.5% and 20.6%, or 16.1% and 19.5% with a rough value for SiMe4."], "members": [{"member": "BEt", "BEB on Hartree–Fock's levels": 7.7}, {"member": "BMeEt", "BEB on Hartree–Fock's levels": 10.8, "BEB on G₀W₀'s levels": 11.6}, {"member": "BMe2Et", "BEB on Hartree–Fock's levels": 13.4, "BEB on G₀W₀'s levels": 14.7}]}, {"quantity": "the mean static electronic polarisability, in Å³", "methods_and_checks": ["ωB97M-V without its VV10 term, in PySCF, with all electrons in x2c-TZVPPall and diffuse functions. The polarisability is the electronic part alone, from the dipole in small static fields. The check that follows covers only the members that are marked as within it. On 16 measured polarisabilities (of hydrides, halides, three metallocenes and OsO4), ωB97M-V is off by a mean of 0.31 Å³ (3.6%), which passes the limit of 6% that was set beforehand, as do its trends."], "members": [{"member": "BEt", "ωB97M-V": 7.09}, {"member": "BMeEt", "ωB97M-V": 8.94}, {"member": "BMe2Et", "ωB97M-V": 9.87}]}]}